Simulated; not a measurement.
{"formula": "Ba2TiMoO6", "space_group": "I4/mmm", "property": "refractive index and optical absorption", "method": {"name": "r²SCAN+U by independent particles, moved to HSE06's gap, without excitons, local fields, phonons or spin–orbit coupling", "program": "dft", "known_error": "We have no test on magnets, and in our tests on 54 other crystals with direct gaps over 1.2 eV, it missed the refractive index measured below the gap by 3% on average."}, "notes": ["In a magnet one shift for all transitions is crude, and those within an ion's own shell, which colour many such crystals, are missing.", "The onsets share the error of HSE06's gap. In our one test on a magnet of a 4d or 5d metal HSE06's gap was about 2 eV wider than the measured one, and in 44 magnetic insulators of 3d metals it missed by 0.7 eV on average.", "The remaining notes are on the crystal's structure and ground state.", "The gap in r²SCAN+U may be too narrow, but a U on Mo or W can also open a gap in a crystal that is really a metal.", "r²SCAN+U can choose the wrong magnetic order, or give one to a crystal that really has none.", "With a U, an order of the d orbitals can distort a crystal far more than it really does."], "caution": "Some of these results are doubtful; see the notes after them.", "values": {"refractive_index_at_long_wavelengths": 2.49, "electronic_permittivity": 6.18, "refractive_index_at_589_nm": 2.91, "refractive_index_at_589_nm_by_polarisation": {"across c": 2.86, "along c": 3.0}, "birefringence_at_long_wavelengths": 0.019, "birefringence_at_589_nm": 0.136, "abbe_number": null, "onset_of_direct_absorption_at_1_per_μm_eV": 2.39, "onset_above_band_gap_eV": 1.92, "onset_of_direct_absorption_at_10_per_μm_eV": 2.46, "direct_absorption_at_589_nm_per_μm": 0.11, "efficiency_of_an_ideal_solar_cell_0.5_μm_thick_by_direct_absorption_percent": 1.9}, "structure": {"cell": {"a": 5.681, "c": 8.179}, "sites": [["Ba", "4d", 0, 0.5, 0.25], ["Ti", "2a", 0, 0, 0], ["Mo", "2b", 0, 0, 0.5], ["O", "4e", 0, 0, 0.241], ["O", "8h", 0.2487, 0.2487, 0]], "relaxed_in": "r²SCAN+U (U = 1.4 eV on Ti and 2.7 eV on Mo)", "starting_structure": "a calculated one from the Open Quantum Materials Database"}, "ground_state": {"method": "r²SCAN+U", "program": "dft", "energy_above_hull_meV_per_atom": 6, "magnetic_order": "antiferromagnetic"}, "notes_on_the_results": {"notes": ["Every transition is moved up by 0.13 eV, which makes the least direct gap 0.56 eV, as in HSE06. The band gap in HSE06 is 0.47 eV, and without phonons nothing is absorbed between the two.", "The transition across r²SCAN+U's least direct gap is forbidden or nearly so: its Kane energy 2|p|²/m is under 0.01 eV. The first transition at that point whose mean Kane energy is 1 eV or more lies 1.86 eV higher.", "Direct absorption that is under 1 per μm, but can still matter in a thick piece, begins at the least direct gap of 0.56 eV.", "The polarisations' onsets lie close together: their spread, from where one reaches 1 per μm to where all do, is 0.01 eV.", "Up to 8 eV, the mean ε₂, smoothed by 0.1 eV, has peaks of 11 at 2.6 eV and 6.1 at 4.9 eV.", "Light of 589 nm lies above the direct gap, so the index there is the real part of a complex one, which we haven't tested and which can change fast with the wavelength. The mean index rises by 1.5722 from 656 to 486 nm, for an Abbe number of 1.2, which doesn't count, since the crystal absorbs at or near those wavelengths.", "Sunlight (AM1.5G) offers 66.8 mA/cm² above the band gap of 0.47 eV, of which a film 500 nm thick on a mirror, with no reflection at its front, absorbs 11.6 by direct transitions. With only the radiative loss of a perfect absorber with that gap, a film's efficiency would be 1.9%.", "Where absorption is strong near so narrow a direct gap, a small error in that gap changes the index greatly, even at long wavelengths. So the index, the permittivity and any birefringence may be far off.", "HSE06 can hold up moments and open a false gap in a compound of a 4d or 5d metal that is really a metal, as many ruthenates and molybdates are.", "The remaining notes are on the crystal's structure and ground state.", "The crystal's relaxation began in space group Fm-3m with 10 atoms in the primitive cell, and didn't keep that symmetry."]}, "run_times": {"this_property": ["HSE06 single point with band energies, 2 runs (20 atoms, 32 k-points, bands at 1 k-point, spin-polarised): 23 to 26 s each on 16 vCPUs (AMD EPYC).", "PBEsol+U single point, 5 runs (20 atoms, 18 k-points, spin-polarised): 8 to 11 s each on 4 vCPUs (AMD EPYC), summing to 50 s.", "PBEsol+U search for the lowest filling of the orbitals (20 atoms, 18 k-points, spin-polarised, light settings): 51 s on 4 vCPUs (AMD EPYC).", "r²SCAN+U single point with independent-particle optics (20 atoms, 150 k-points, 75-point k-mesh for the optics, 180 bands, k·p interpolation between the k-points, spin-polarised): 49 s on 16 vCPUs (AMD EPYC).", "r²SCAN+U single point with independent-particle optics (20 atoms, 150 k-points, 1 k-point for the optics, 64 empty bands, spin-polarised): 27 s on 16 vCPUs (AMD EPYC).", "Together these used 40 vCPU-minutes."]}}